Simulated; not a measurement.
{"property": "core-level binding energies and their shifts (XPS)", "surface": "hydroxylated β-Ga₂O₃(010), with 5.8 terminal OH and 5.8 bridging OH per nm²", "species": "What this step leaves on the surface.", "step": "Co-reactant's ligand exchange, on hydroxylated β-Ga₂O₃(010), with 5.8 terminal OH and 5.8 bridging OH per nm²: first GaMe₃ binds at O–H and loses Me as CH₄; and in this step H₂O replaces the grafted group's Me with OH, releasing CH₄", "equation": "O–GaMe₂* + H₂O → O–GaMe(OH)* + CH₄", "notation": "A star marks what is bound to the surface. The atoms before a grafted atom count the surface's hydrogens that its ligands have taken, and it may be bonded to more. Me is methyl.", "molecules": ["GaMe₃, trimethylgallium (TMGa)", "H₂O, water", "CH₄, methane"], "structure_from": "r²SCAN+rVV10 in our DFT code relaxed it, after a search with a learned potential. In that functional the step's energy is -1.77 eV, where a negative one is downhill. That doesn't show that the step occurs, and the product may have lower forms.", "series": ["Core levels after a step on several surfaces: first GaMe₃ binds at X–H and loses Me as CH₄; and in this step H₂O replaces the grafted group's Me with OH, releasing CH₄, changing the surface", "Core levels after a step on hydroxylated β-Ga₂O₃(010), with 5.8 terminal OH and 5.8 bridging OH per nm²: first GaL₃ binds at O–H and loses L as HL; and in this step H₂O replaces the grafted group's L with OH, releasing HL, changing the ligand L", "Core levels after a step on hydroxylated β-Ga₂O₃(010), with 5.8 terminal OH and 5.8 bridging OH per nm²: H₂O replaces one Me of grafted GaMe₃, changing the number of ligands lost to the surface before"], "slab": "The slab was cut from the bulk crystal, with 6 planes, of which the lowest 2 are held. Water was split on it, at places that were sought with the learned potential PET-MAD and ranked in r²SCAN+rVV10. Its back has the same ending, which is held too. Here its cell has 89 O, 49 Ga, 35 H and C in all, on 1.37 nm², which makes 0.73 of the added species per nm². The clean face is metastable, as a rearranged form of a slab of 168 atoms lies about 0.9 eV lower in r²SCAN+rVV10.", "definition": "A binding energy is the energy that takes one electron out of that atom's core shell, with the other electrons relaxed and the nuclei held, as in the main line of an X-ray photoelectron spectrum (XPS). It counts from the clean face's vacuum level, with the substrate's own lines held where they are on the clean face, as spectra are aligned in practice. A measured spectrum counts from the sample's Fermi level, and so lies several eV lower, so it's the distances between the lines here, the substrate's included, that compare with one. A shift is this line less the other, so that a positive one is a higher binding energy. Its initial-state part is the change in the depth of the shell's Kohn–Sham level without a hole, and its final-state part is the rest, which is negative where the hole is better screened. Satellites, multiplets and vibrations are left out.", "method": "Plane-wave PAW DFT in VASP 6.6.1, in r²SCAN, HSE06 and PBEsol, all on that one structure, with a cutoff of 450 eV, real-space projectors, Gaussian smearing of 0.05 eV, the Γ point, and the Coulomb kernel cut off across the vacuum. The PAW files are O, Ga_d, H and C. Each energy is the difference of two self-consistent total energies, with and without the hole (ΔSCF). The hole is spherical and has no spin, and the rest of the core is frozen. The runs have no spin. The electron leaves the slab. Our own classical correction turns the thin slab, with a hole in every cell, into a thick solid with one hole. It treats the hole as a charge in a layered dielectric (after Komsa and Pasquarello, Phys. Rev. Lett. 110, 095505, 2013), whose permittivity is the slab's own answer to a field in r²SCAN. With a hole the bands' fillings are held, with few or no empty bands, so VASP's warnings of too few bands and of their order are expected. The energy is minimised until a step gains under 3 meV, or for at most 16 steps (twice, if those still gain over 30), in PBEsol from the ground state's orbitals, and then in each other functional from the last one's. That aims at the state which grows out of the ground state, though where the hole pulls an empty level down, electrons can drift into it. Charges are Bader's, from critic2, and count the hole's own. They're only a rough guide to a shift, since a hole makes its atom's basin swell, and the border between two atoms of one element moves easily. So a species' gain of Bader electrons overstates what the hole draws from the slab, most of all where its atom is bonded to the surface. A bond here is a distance within about 0.4 Å of the sum of two covalent radii.", "scale": "The calculation gives only differences, so each functional is made to match one measured line of each element, which no shift depends on: Ga 2p3/2 at 1116.4 eV from the Fermi level in gallium (as given by the X-Ray Data Booklet), with HSE06 made to match r²SCAN on GaMe3 gas instead; O 1s at 539.9 eV in H2O gas (as given by Ozaki et al., 2016); C 1s at 290.84 eV in CH4 gas (as given by Wang and Chong, 2025). ", "known_errors": "Our lab check was on OH, water and small molecules on oxides, half of them on TiO₂. r²SCAN missed 14 measured shifts between two lines of one element in one sample by 0.30 eV on average, or 11% of their mean size (HSE06 by 0.31 eV and PBEsol by 0.29 eV), and by 1.1 at most, and had the right sign in 14 of the 14 of 0.2 eV or more. It missed 4 distances between lines of unlike elements by 0.34 eV on average, or 0.16% (HSE06 by 0.26 eV and PBEsol by 0.53 eV), and by 0.5 at most. That met our own marks. It had no case like this one, with such a species on this sort of substrate, so these values' errors may be larger. The scale of Ga is set in a metallic crystal, and carries over to other materials less well. On such scales r²SCAN's binding energies of gases were off from measurements by -0.1 to +0.1 eV for Sn, -1.2 to -0.3 eV for Ti, -1.1 to -0.3 eV for Cr, +0.3 to +0.4 eV for Fe and +0.2 to +0.9 eV for Co (at most 0.3%), and no other element was tested. A distance between such a line and another element's has that error too, and shifts between like compounds should be surer. On the molecules by which we chose the PAW files, r²SCAN's shifts differed on average from those of all-electron PySCF, whose whole core relaxes, by 0.04 eV for Ga (2%; 4 molecules; 0.29 eV in the final-state part alone), 0.03 eV for O (2%; 8 molecules; 0.05 eV in the final-state part alone) and 0.05 eV for C (1%; 10 molecules; 0.03 eV in the final-state part alone). In tests on a few insulators and semiconductors, a line moved by 0.03 eV on average and 0.16 at most with the holes twice as far apart, at the same coverage (21 holes, in PBEsol); by 0.03 eV on average and 0.10 at most with a thicker slab (9 holes, in PBEsol); by 0.01 eV on average and 0.08 at most with a finer k-mesh (15 holes, in PBEsol); by 0.03 eV on average and 0.13 at most with a cutoff of 600 eV and exact projectors (9 holes, in r²SCAN). Between our thin slabs of one compound, the distance of the substrate's own lines from each other varies by up to about 0.4 eV (0.7 in SrTiO₃). No shift of a surface species from a free molecule was checked against measurements, and such a one also has the error of the face's vacuum level. The lines are for this coverage, and include the field of the species in the other cells. In three PBEsol tests outside metals, a quarter of the coverage moved a line by 0.14 to 0.37 eV, or 14 to 27% of the species' change to the vacuum level. A line also depends on its structure: bonds 0.02 Å shorter moved one molecule's Hf 4f by 0.22 eV.", "substrate": {"about": "Its own lines are of a hole on one atom near the clean slab's middle, which is only 6 Å under its outermost atoms, moved by their initial-state shifts to the mean of that element's atoms there.", "binding_energy_eV": {"Ga 2p3/2": {"r²SCAN": 1122.49, "HSE06": 1122.66, "PBEsol": 1122.23}, "O 1s": {"r²SCAN": 535.74, "HSE06": 535.76, "PBEsol": 535.77}}, "standard_deviation_of_those_atoms'_levels_in_r²SCAN_eV": {"Ga": 0.1, "O": 0.19}, "electronic_permittivity_in_the_slab's_middle_in_r²SCAN": 3.7, "change_of_the_vacuum_level_from_the_clean_face's_in_r²SCAN_eV": -0.28}, "lines": [{"line": "Ga 2p3/2", "atom": "Ga1", "which_is": "Ga in CH4GaO, bonded to O and C, and to 2 O of the surface", "atoms_like_it_with_itself": 1, "bond_lengths_ang": {"O": [1.92], "C": [1.93], "surface O": [1.85, 1.96]}, "height_over_the_clean_face's_outermost_heavy_atom_ang": -0.1, "binding_energy_eV": {"r²SCAN": 1122.98, "HSE06": 1123.08, "PBEsol": 1122.76}, "shifts": [{"from": "the substrate's own line", "eV": {"r²SCAN": 0.49, "HSE06": 0.42, "PBEsol": 0.53}, "initial-state_part_in_r²SCAN_eV": 0.42, "final-state_part_in_r²SCAN_eV": 0.07}, {"from": "free GaMe3's Ga bonded to 3 C", "eV": {"r²SCAN": -0.18, "HSE06": -0.08, "PBEsol": -0.32}, "initial-state_part_in_r²SCAN_eV": 0.55, "final-state_part_in_r²SCAN_eV": -0.73}], "in_r²SCAN": {"bader_charge_without_and_with_the_hole_e": [1.69, 2.05], "species'_gain_of_bader_electrons_with_the_hole": 0.34, "correction_for_the_hole's_images_already_included_eV": 2.55}}, {"line": "O 1s", "atom": "O2", "which_is": "O in CH4GaO, bonded to H and Ga, and to Ga of the surface", "atoms_like_it_with_itself": 1, "bond_lengths_ang": {"H": [0.96], "Ga": [1.92], "surface Ga": [2.09]}, "hydrogen_bonds": ["accepted from O, 1.84 Å from the H"], "height_over_the_clean_face's_outermost_heavy_atom_ang": -0.4, "binding_energy_eV": {"r²SCAN": 537.29, "HSE06": 537.28, "PBEsol": 537.25}, "shifts": [{"from": "the substrate's own line", "eV": {"r²SCAN": 1.55, "HSE06": 1.52, "PBEsol": 1.48}, "initial-state_part_in_r²SCAN_eV": 0.64, "final-state_part_in_r²SCAN_eV": 0.91}, {"from": "free H2O's O bonded to 2 H", "eV": {"r²SCAN": -2.61, "HSE06": -2.62, "PBEsol": -2.65}, "initial-state_part_in_r²SCAN_eV": 0.5, "final-state_part_in_r²SCAN_eV": -3.11}], "in_r²SCAN": {"bader_charge_without_and_with_the_hole_e": [-1.29, -0.8], "species'_gain_of_bader_electrons_with_the_hole": 0.25, "correction_for_the_hole's_images_already_included_eV": 2.49}}, {"line": "C 1s", "atom": "C3", "which_is": "C in CH4GaO, bonded to 3 H and Ga", "atoms_like_it_with_itself": 1, "bond_lengths_ang": {"H": [1.09, 1.09, 1.09], "Ga": [1.93]}, "height_over_the_clean_face's_outermost_heavy_atom_ang": 1.6, "binding_energy_eV": {"r²SCAN": 289.44, "HSE06": 289.5, "PBEsol": 289.47}, "shifts": [{"from": "free GaMe3's C bonded to 3 H and Ga", "eV": {"r²SCAN": -0.13, "HSE06": -0.1, "PBEsol": -0.2}, "initial-state_part_in_r²SCAN_eV": 0.8, "final-state_part_in_r²SCAN_eV": -0.93}], "in_r²SCAN": {"bader_charge_without_and_with_the_hole_e": [-0.4, -1.2], "species'_gain_of_bader_electrons_with_the_hole": 0.19, "correction_for_the_hole's_images_already_included_eV": 2.78}}, {"line": "O 1s", "atom": "O4", "which_is": "surface O bonded to H and Ga, and to Ga of the species", "atoms_like_it_with_itself": 1, "bond_lengths_ang": {"H": [0.96], "Ga": [1.96], "species Ga": [1.96]}, "height_over_the_clean_face's_outermost_heavy_atom_ang": -0.3, "binding_energy_eV": {"r²SCAN": 537.89, "HSE06": 537.9, "PBEsol": 537.79}, "shifts": [{"from": "the substrate's own line", "eV": {"r²SCAN": 2.15, "HSE06": 2.15, "PBEsol": 2.02}, "initial-state_part_in_r²SCAN_eV": 1.18, "final-state_part_in_r²SCAN_eV": 0.97}], "in_r²SCAN": {"bader_charge_without_and_with_the_hole_e": [-1.28, -0.82], "correction_for_the_hole's_images_already_included_eV": 2.49}}, {"line": "Ga 2p3/2", "atom": "Ga5", "which_is": "surface Ga bonded to 5 O, and to O of the species", "atoms_like_it_with_itself": 1, "bond_lengths_ang": {"O": [1.89, 1.91, 1.97, 1.98, 2.07], "species O": [2.09]}, "height_over_the_clean_face's_outermost_heavy_atom_ang": -1.8, "binding_energy_eV": {"r²SCAN": 1122.29, "HSE06": 1122.46, "PBEsol": 1122.05}, "shifts": [{"from": "the substrate's own line", "eV": {"r²SCAN": -0.2, "HSE06": -0.2, "PBEsol": -0.18}, "initial-state_part_in_r²SCAN_eV": -0.44, "final-state_part_in_r²SCAN_eV": 0.24}], "in_r²SCAN": {"bader_charge_without_and_with_the_hole_e": [2.0, 2.41], "correction_for_the_hole's_images_already_included_eV": 2.34}}, {"line": "O 1s", "atom": "O6", "which_is": "surface O bonded to 2 Ga, and to Ga of the species", "atoms_like_it_with_itself": 1, "bond_lengths_ang": {"Ga": [1.85, 1.93], "species Ga": [1.85]}, "height_over_the_clean_face's_outermost_heavy_atom_ang": -1.8, "binding_energy_eV": {"r²SCAN": 536.07, "HSE06": 536.08, "PBEsol": 536.12}, "shifts": [{"from": "the substrate's own line", "eV": {"r²SCAN": 0.33, "HSE06": 0.33, "PBEsol": 0.35}, "initial-state_part_in_r²SCAN_eV": 0.17, "final-state_part_in_r²SCAN_eV": 0.16}], "in_r²SCAN": {"bader_charge_without_and_with_the_hole_e": [-1.28, -0.77], "correction_for_the_hole's_images_already_included_eV": 2.36}}], "agreement_of_the_functionals": {"shifts_whose_sign_they_agree_on": 6, "shifts_whose_sign_they_disagree_on": 0, "other_shifts_within_0.1_eV_of_zero_in_one_or_more": 2, "their_mean_span": "0.09 eV, or 10% of the shifts' mean size"}, "clean_face's_top_atoms'_binding_energies_in_r²SCAN_eV": ["O bonded to H and Ga, 0.2 Å deep: 536.30", "O bonded to H and Ga, 0.6 Å deep: 536.90", "Ga bonded to 4 O, 1.6 Å deep: 1122.52", "O bonded to H and 2 Ga, 1.7 Å deep: 536.92", "Ga bonded to 5 O, 1.9 Å deep: 1122.60", "Ga bonded to 6 O, 3.2 Å deep: 1122.49", "O bonded to 3 Ga, 1.9 Å deep: 535.66", "O bonded to 4 Ga, 3.3 Å deep: 535.92", "Ga bonded to 4 O, 3.4 Å deep: 1122.70"], "structure": {"about": "In Å, with z along the outward normal. The atoms with lines are numbered, and the rest of the species and the slab's nearest atoms follow.", "cell_ang": [[11.595, 0.0, 0.0], [-2.913, 11.854, 0.0], [0.0, 0.0, 24.0]], "atoms": ["Ga1 0.00 0.00 0.00", "O2 -1.36 1.32 -0.29", "C3 -0.27 -0.78 1.75", "O4 1.62 1.07 -0.22", "Ga5 -2.94 1.21 -1.67", "O6 0.05 -0.71 -1.70", "H -0.80 -0.10 2.41", "H -0.86 -1.69 1.65", "H 0.69 -1.04 2.19", "H -1.84 1.53 0.52", "H 1.74 1.82 0.38", "H -0.43 2.75 -0.99", "Ga 0.01 0.33 -3.22", "O -4.24 0.93 -0.33", "O -2.76 3.11 -1.80", "Ga 0.38 -2.61 -1.83", "Ga 2.73 1.19 -1.83", "O -4.14 1.19 -3.23", "O -2.71 -0.76 -1.67", "O -1.54 1.30 -3.20", "H -4.82 1.69 -0.22", "O 1.43 -2.30 -0.30", "H 2.54 -1.19 -0.97", "H -3.22 -1.25 -0.98", "O 3.06 -0.69 -1.65", "O 0.01 3.15 -1.77", "H -5.18 -0.23 -0.97", "O -1.17 -2.74 -3.18", "O 3.05 3.03 -1.70", "O 1.50 -2.63 -3.32", "O 1.62 1.18 -3.32", "H 1.67 -3.08 0.22", "Ga -1.38 3.34 -3.13", "O 0.04 -0.68 -4.75"]}, "run_times": ["the ground state of a slab in VASP, in PBEsol and then r²SCAN and then HSE06, with its answer to a field (174 atoms): 4,817 s on 16 vCPUs (AMD EPYC).", "a core hole of a slab in VASP, in PBEsol and then r²SCAN and then HSE06, 6 runs (174 atoms): 2,331 to 5,112 s each on 16 vCPUs (AMD EPYC, Intel Xeon)."]}